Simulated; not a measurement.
{"formula": "TmMn6Sn6", "space_group": "P6/mmm", "property": "Bader charges", "method": {"name": "r²SCAN, with Bader's analysis of the density", "program": "our DFT code", "known_error": "In our tests on ten compounds of lanthanides with 4f in the core, our DFT code's charge on the lanthanide was 0.03 to 0.08 e higher than VASP's, and no other element's differed by more."}, "notes": ["Sites are numbered by element in the order of the structure's list, and are given only where an element's atoms differ by 0.05 e or more.", "A Bader charge is not an oxidation state: in a salt it's usually smaller, and in an alloy it also counts how the atoms share the space.", "Our own script averages the atoms' charges, and gives any maximum of the density on a bond between two like atoms of a non-metal or metalloid to those atoms.", "Electrons between the atoms, as in an electride, count as an atom's unless the density has a maximum there.", "The values leave out spin–orbit coupling.", "The remaining notes are on the crystal's structure and ground state.", "Tm is calculated as trivalent, with its 4f electrons held in the core, so their moment and levels are left out. Its PAW file is pslibrary's, regenerated with an added f projector that was set by agreement with VASP.", "The ground state's values with spin–orbit coupling are our DFT code's without it, plus the changes that VASP finds in r²SCAN, since our DFT code can't add it with our PAW files that hold 4f electrons in the core.", "r²SCAN can give a metal moments that are too large, or that the real one lacks, and can choose the wrong order.", "r²SCAN's large moments on Mn made several metals' volumes over 5% too large in our tests."], "caution": "The crystal's structure or ground state is in some doubt; see the notes after the results.", "values": {"mean_charges_e": {"Tm": 1.51, "Mn": 0.26, "Sn": -0.51}, "charges_of_unlike_sites_e": {"Sn1": -0.82, "Sn2": -0.26, "Sn3": -0.46}, "mean_basin_volumes_Å3": {"Tm": 16.7, "Mn": 14.2, "Sn": 24.4}}, "structure": {"cell": {"a": 5.624, "c": 9.071}, "sites": [["Tm", "1a", 0, 0, 0], ["Mn", "6i", 0.5, 0, 0.2467], ["Sn", "2c", "1/3", "2/3", 0], ["Sn", "2d", "1/3", "2/3", 0.5], ["Sn", "2e", 0, 0, 0.3372]], "relaxed_in": "r²SCAN", "starting_structure": "a calculated one from the Materials Project"}, "ground_state": {"method": "r²SCAN", "program": "our DFT code", "energy_above_hull_meV_per_atom": 0, "magnetic_order_without_4f_moments": "antiferromagnetic"}, "notes_on_the_results": {"notes": ["The remaining notes are on the crystal's structure and ground state.", "In its magnetic order, a distortion strains the crystal by up to 0.5% and shifts atoms by up to 0.03 Å, which is averaged out in the structure that is given."]}, "run_times": {"this_property": ["Our DFT code, r²SCAN single point with Bader charges (26 atoms, 300 k-points, spin-polarised): 3.7 min on 16 vCPUs (AMD EPYC)."]}}